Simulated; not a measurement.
{"formula": "NbMoCr4", "space_group": "F-43m", "property": "plasma frequency and Fermi velocity", "method": {"name": "r²SCAN", "program": "The DFT code and BoltzTraP2 26.3.1", "known_error": "In our tests on 28 metals, its plasma frequencies missed the measured ones by 13% in the median and were mostly too high, most of all in the magnets Fe and FeSn, at 1.7 and 2.6 times the measured."}, "notes": ["BoltzTraP2 interpolated the bands from 104 irreducible k-points. The sums over the Fermi surface are at 300 K, without spin–orbit coupling. The plasma frequency is Drude's, unscreened. All electrons are taken to have one mean free path λ, which isn't calculated. Correlations that make electrons heavier are left out.", "These are the figures of the magnetic order that is given, and can change much with that order.", "The remaining notes are on the crystal's structure and ground state.", "r²SCAN puts the magnetic metals Cr, Fe and Co too low in energy beside many of their compounds, so one that has been made can seem unstable, most of all where that element is among its competing phases."], "caution": "The crystal's structure or ground state is in some doubt; see the notes after the results.", "structure": {"cell": {"a": 6.843}, "sites": [["Nb", "4a", 0, 0, 0], ["Mo", "4c", 0.25, 0.25, 0.25], ["Cr", "16e", 0.6249, 0.6249, 0.6249]], "relaxed_in": "r²SCAN", "starting_structure": "a calculated one from the Alexandria database"}, "values": {"plasma_frequency_eV": 3.63, "rms_fermi_velocity_1e5_m_per_s": 2.49, "resistivity_times_mean_free_path_1e-16_ohm_m2": 10.3, "spin_polarisation_of_current_percent": -11}, "ground_state": {"method": "r²SCAN", "program": "dft", "energy_above_hull_meV_per_atom": 282, "magnetic_order": "ferromagnetic", "kind_of_order_is_decided_in_this_method": false}, "notes_on_the_results": {"notes": ["The mean plasma frequency is 2.43 eV for the majority spin and 2.70 eV for the minority spin, which add in squares. In these sums the two spins have 0.56 and 0.53 states per eV and atom, with root-mean-square velocities of 2.33 and 2.64 × 10⁵ m/s. With one relaxation time, the current's spin polarisation is 11%, in favour of the minority spin.", "The remaining notes are on the crystal's structure and ground state.", "The magnetic order is undecided, since the lowest states are too close to rank with confidence. DFT often gives a metal weak moments that the real one lacks, so this one's may not be real."]}, "run_times": {"this_property": ["r²SCAN single point with band energies, 2 runs (6 atoms, 10×10×10 k-mesh, spin-polarised): 29 s (bands at 45 k-points) and 38 s (bands at 104 k-points) on 4 vCPUs (Intel Xeon).", "r²SCAN single point with band energies (6 atoms, 10×10×10 k-mesh, bands at 320 k-points, spin-polarised): 17 s on 16 vCPUs (AMD EPYC).", "BoltzTraP2, band interpolation and Boltzmann transport, 2 runs (6 atoms, 12 bands): 7 s (45 irreducible k-points) and 10 s (104 irreducible k-points) on 4 vCPUs (Intel Xeon).", "Together these used 10 vCPU-minutes."]}}